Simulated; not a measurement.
{"formula": "LaZn2", "space_group": "Imma", "property": "orbital make-up of the electronic states", "method": {"name": "r²SCAN, with Löwdin's projections of the states", "program": "our DFT code", "known_error": "In our tests on 61 crystals, our DFT code and VASP agreed within 0.05 eV on a centre and 1 point on a share nine times in ten, but another choice of orbitals often changes a share by 10 to 60% of itself, and typically moves a centre by 0.1 eV, or by 0.3 for an early metal's d and 0.7 for a metal's p."}, "notes": ["Our DFT code projects the states on free atoms' orbitals, made orthogonal by Löwdin's method, and our own script averages over energy, so counts and shares are approximate.", "A shell's centre is the mean energy of the middle 80% of its filled states, over all its element's atoms, and its marks are the means around their 10% and 90% points. Its count includes its share of the bonds, so a formally empty shell has one too.", "In our tests against measurement (in arXiv:1505.05245 and arXiv:2007.11150), r²SCAN put the d states of Zn and Cd 1.6 to 3.2 eV too high.", "Energies are from the Fermi level, and states are counted down to −12 eV, or −17 for La 5d and Zn 3d. A shell may have gaps between its marks, so its centre is a mean and needn't be a level. Weight in a distant band can pull a mark far out, and the centre too.", "Densities of states are of both spins, and are converged to about 5%, except beside narrow peaks and in dips. Those at the Fermi level are averaged over about 0.1 eV, so beside a steep edge they take in its tail.", "The rest of the states lies in shells that aren't named, such as most elements' outer s, or in no orbital, as between the atoms. Most metals' empty p shells aren't projected on, so their neighbours' counts and shares take in part of that weight.", "The d shell of La is wide enough to take in part of the neighbours' states, so its weight in the filled states and at the Fermi level can be too high.", "The f shell of La is empty in the free atom, so its count is mixed in from other states, and its weight in the filled states and at the Fermi level depends much on the projection."], "caution": "The crystal's structure or ground state is in some doubt; see the notes after the results.", "structure": {"cell": {"a": 4.671, "b": 7.61, "c": 7.462}, "sites": [["La", "4e", 0, 0.25, 0.0427], ["Zn", "8h", 0, 0.0633, 0.6635]], "relaxed_in": "r²SCAN", "starting_structure": "a calculated one from the Materials Project"}, "values": {"filled_shells": {"La 5d": {"electrons_per_atom": 2.9, "centre_eV": -1.76, "lower_mark_eV": -5.3, "upper_mark_eV": -0.2}, "La 4f": {"electrons_per_atom": 0.2, "centre_eV": -1.11, "lower_mark_eV": -4.6, "upper_mark_eV": -0.1}, "Zn 3d": {"electrons_per_atom": 9.9, "centre_eV": -7.2, "lower_mark_eV": -7.5, "upper_mark_eV": -6.8}}, "states_at_the_fermi_level_per_eV_per_atom": 0.87, "mean_states_per_eV_per_atom_in_ranges_from_the_fermi_level": {"−1.5 to 0 eV": 0.66, "−0.3 to 0 eV": 0.92, "0 to 0.3 eV": 0.68, "0 to 1.5 eV": 0.67}, "shares_at_the_fermi_level_percent": {"La 5d": 58, "La 4f": 6, "Zn 3d": 1, "the rest": 35}, "states_at_the_fermi_level_per_eV_per_atom_of_its_element": {"La 5d": 1.5, "La 4f": 0.16, "Zn 3d": 0.013}}, "ground_state": {"method": "r²SCAN", "program": "our DFT code", "energy_above_hull_meV_per_atom": 0, "magnetic_order": "none"}, "notes_on_the_results": {"notes": ["Within 1.5 eV of the Fermi level the density of states, per eV and atom and averaged over about 0.1 eV, is highest (0.95) at +0.80 eV. Within 1.5 eV of the Fermi level it is lowest (0.27) at the lower end of that range.", "The remaining notes are on the crystal's structure and ground state.", "Learned potentials relaxed some other structures of this formula and put them higher, and DFT didn't calculate them, so one may still be lower."]}, "run_times": {"this_property": ["Our DFT code, r²SCAN single point with density of states (6 atoms, 9×9×9 k-mesh, 17×17×17 k-mesh for the density of states): 17 s on 16 vCPUs (AMD EPYC)."]}}